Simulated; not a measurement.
{"formula": "SrMgPt2Al", "space_group": "I-4m2", "property": "Bader charges", "method": {"name": "r²SCAN, with Bader's analysis of the density", "program": "our DFT code", "known_error": "In our tests on over 100 crystals, our DFT code's and VASP's mean charges of an element differed by 0.01 e in the median, and by about 0.3 e at most, in perchlorates, where our DFT code's match a calculation with all the electrons."}, "notes": ["A Bader charge is not an oxidation state: in a salt it's usually smaller, and in an alloy it also counts how the atoms share the space.", "Our own script averages the atoms' charges, and gives any maximum of the density on a bond between two like atoms of a non-metal or metalloid to those atoms.", "Electrons between the atoms, as in an electride, count as an atom's unless the density has a maximum there.", "The values leave out spin–orbit coupling."], "values": {"mean_charges_e": {"Sr": 1.41, "Mg": 1.57, "Pt": -2.33, "Al": 1.68}, "mean_basin_volumes_Å3": {"Sr": 18.2, "Mg": 5.8, "Pt": 34.8, "Al": 9.1}}, "structure": {"cell": {"a": 4.225, "c": 11.505}, "sites": [["Sr", "2a", 0, 0, 0], ["Mg", "2c", 0, 0.5, 0.25], ["Pt", "4e", 0, 0, 0.3809], ["Al", "2d", 0, 0.5, 0.75]], "relaxed_in": "r²SCAN", "starting_structure": "a calculated one from the Open Quantum Materials Database"}, "ground_state": {"method": "r²SCAN", "program": "our DFT code", "energy_above_hull_meV_per_atom": 5, "magnetic_order": "none"}, "run_times": {"this_property": ["Our DFT code, r²SCAN single point with Bader charges (5 atoms, 864 k-points): 20 s on 4 vCPUs (AMD EPYC)."]}}